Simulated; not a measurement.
{"formula": "K2TcI6", "space_group": "P2_1/c", "property": "lattice thermal conductivity", "of": {"temperature_K": 300}, "method": {"name": "the phonons' Boltzmann equation with three-phonon, four-phonon and isotope scattering but none by spins, and wave-like tunnelling between branches, on forces from r²SCAN+rVV10", "program": "The DFT code, phono3py 4.13 and FourPhonon 1.3, with our own scripts for the force constants", "known_error": "In our test of r²SCAN near 300 K on 7 crystals with such strongly damped phonons, it was typically a factor of 1.4 from the measured value, and mostly too low. None of those was a metal or a magnet, or held hydrogen."}, "notes": ["The conductivity is a mean over directions, for the perfect lattice as it is at 0 K, whether or not that survives to this temperature.", "The force constants were fitted to the forces in 78 randomly displaced supercells, with Born charges found by perturbation theory with PBEsol+U, on the crystal as relaxed in that, with a U of 3.5 eV on Tc.", "The forces are those of the antiferromagnetic state that was calculated, at 0 K. Heat that the spins carry is left out, and so is their scattering of phonons. That scattering would lower the lattice's part, above all where the spins are disordered. In our test at 300 K, MnF₂, MnO and MnTe, and NiO and Fe₂O₃ with a U, came out at 0.7 to 1.4 times their measured conductivities, but Cr₂O₃ at 3.4 times.", "The strongest bonds set the cubic forces' share, which says little of a loosely held atom.", "The carriers' medians are weighted by the heat that each mode carries, and that of the free path needn't be the product of the other two. These medians follow whichever modes still carry the heat, so more scattering can raise them.", "Branches are counted from the lowest at each wavevector.", "The phonons' mesh has 405 wavevectors, and a listed mode's share of the heat is that of all its equivalent wavevectors together. The modes nearest Γ also stand for the longer waves that the mesh misses, so their shares, and those of the lowest frequencies, depend on the mesh. The four-phonon rates are sampled at random, so the lifetime and share of a mode that is scattered mostly that way can be far off.", "Tunnelling between branches is in the conductivity, and is left out of the shares of the heat and of the medians.", "An element's sites are numbered in the order in which the structure lists them.", "The heat capacity and the diffusivity too are the vibrations' alone.", "Tc is taken as one isotope, and the defects that radioactive decay leaves in a real crystal, which lower its conductivity, are left out.", "Wavevectors q are in the reciprocal axes of the conventional cell.", "The values leave out spin–orbit coupling.", "The remaining notes are on the crystal's structure and ground state.", "Without a U, the gap in r²SCAN+rVV10 of a compound with moments on an open d shell can be several times too narrow.", "With spin–orbit coupling a gap in r²SCAN+rVV10 is usually too narrow, so it needn't be nearer the real one than the gap without.", "r²SCAN+rVV10 can choose the wrong magnetic order, or give one to a crystal that really has none."], "caution": "Some of these results are doubtful; see the notes after them.", "structure": {"cell": {"a": 7.715, "b": 7.965, "c": 13.52, "beta": 124.19}, "sites": [["K", "4e", 0.2777, 0.0705, 0.7508], ["Tc", "2a", 0, 0, 0], ["I", "4e", 0.1696, 0.501, 0.7408], ["I", "4e", 0.2216, 0.7128, 0.0288], ["I", "4e", 0.3259, 0.1943, 0.0361]], "relaxed_in": "r²SCAN+rVV10", "starting_structure": "a measured one from the Crystallography Open Database"}, "values": {"conductivity_W_per_m_K": 0.33, "conductivity_by_axis_W_per_m_K": {"a": 0.27, "b": 0.31, "c": 0.32}, "principal_conductivities_W_per_m_K": [0.26, 0.31, 0.41], "isotopically_pure_conductivity_W_per_m_K": 0.33, "conductivity_in_100_nm_grains_W_per_m_K": 0.29, "conductivity_by_axis_within_one_100_nm_grain_W_per_m_K": {"a": 0.24, "b": 0.27, "c": 0.29}, "frequency_below_which_heat_is_carried_in_100_nm_grains_cm-1": {"50%": 17, "90%": 180}, "percent_of_heat_by_the_lowest_three_branches_in_100_nm_grains": 68, "lattice_thermal_diffusivity_mm2_per_s": 0.31, "isochoric_heat_capacity_MJ_per_m3_K": 1.06, "heat_carriers": {"median_free_path_nm": 9.7, "median_speed_km_per_s": 1.1, "median_lifetime_ps": 8.0, "percent_of_heat_capacity_that_carries_half_the_heat": 0.81}, "frequency_below_which_heat_is_carried_cm-1": {"50%": 16, "90%": 101}, "percent_of_heat_by_frequency_cm-1": {"0 to 20": 62, "20 to 40": 22, "40 to 60": 2, "60 to 80": 2, "80 to 100": 2, "100 to 120": 1, "120 to 140": 0, "140 to 160": 0, "160 to 180": 1, "180 to 200": 8}, "percent_of_heat_by_branch": {"1": 21, "2": 27, "3": 24, "4": 3, "5": 3, "6": 2, "7 to 54": 19}, "modes_that_carry_the_most_heat": [{"branch": 3, "at": "q = (0, 1/9, 0)", "equivalent_wavevectors": 2, "frequency_cm-1": 9, "speed_km_per_s": 1.9, "lifetime_ps": 41, "percent_of_heat": 3.1}, {"branch": 3, "at": "q = (1/9, 0, 0)", "equivalent_wavevectors": 2, "frequency_cm-1": 14, "speed_km_per_s": 2.2, "lifetime_ps": 18, "percent_of_heat": 2.3}, {"branch": 2, "at": "q = (0, 1/9, 0)", "equivalent_wavevectors": 2, "frequency_cm-1": 7, "speed_km_per_s": 1.5, "lifetime_ps": 48, "percent_of_heat": 2.1}, {"branch": 2, "at": "q = (1/9, 0, −1/5)", "equivalent_wavevectors": 2, "frequency_cm-1": 5, "speed_km_per_s": 1.5, "lifetime_ps": 40, "percent_of_heat": 2.0}, {"branch": 3, "at": "q = (0, 1/9, 1/5)", "equivalent_wavevectors": 4, "frequency_cm-1": 17, "speed_km_per_s": 2.1, "lifetime_ps": 11, "percent_of_heat": 2.0}, {"branch": 2, "at": "q = (1/9, 1/9, −1/5)", "equivalent_wavevectors": 4, "frequency_cm-1": 9, "speed_km_per_s": 1.6, "lifetime_ps": 20, "percent_of_heat": 2.0}, {"branch": 3, "at": "q = (1/9, 1/9, 0)", "equivalent_wavevectors": 4, "frequency_cm-1": 17, "speed_km_per_s": 2.2, "lifetime_ps": 11, "percent_of_heat": 2.0}, {"branch": 3, "at": "q = (1/9, 1/9, −1/5)", "equivalent_wavevectors": 4, "frequency_cm-1": 15, "speed_km_per_s": 2.0, "lifetime_ps": 13, "percent_of_heat": 2.0}], "heat_capacity_weighted_anharmonic_linewidth_percent_of_frequency": 7.5, "cubic_forces_at_classical_thermal_displacements_percent_of_harmonic": 24, "four_phonon_percent_of_heat_carrying_phonons_scattering": 21, "tunnelling_percent_of_conductivity": 29}, "ground_state": {"method": "r²SCAN+rVV10", "program": "dft", "energy_above_hull_meV_per_atom": 0, "magnetic_order": "antiferromagnetic"}, "notes_on_the_results": {"notes": ["The direction of the lowest principal value lies 16° from a.", "The conductivity would be 25% higher without four-phonon scattering, and unchanged in the relaxation-time approximation.", "Our own correction for the longest sound waves, which phono3py's mesh samples poorly, gives 10% of the conductivity.", "The grains' walls are taken to scatter every phonon. The conductivity in grains includes 0.09 W/(m K) of tunnelling, which was calculated again with the walls' scattering added to the modes' widths. The values by axis within one grain include tunnelling.", "Tunnelling isn't calculated again for the mean values without four-phonon scattering and with one isotope of each element, but is held at 0.09 W/(m K).", "By the fitted force constants, the lowest optical mode at Γ is 28 cm⁻¹, moving the atoms mostly along a, with 82% of its kinetic energy on I (36% on I2 and 30% on I3) and 13% on Tc; and the lowest mode of the waves that double the cell, at q = (1/2, 0, 0), is 12 cm⁻¹, with 81% of its kinetic energy on I (32% on I1 and 25% on I3) and 11% on Tc. Under 40 cm⁻¹ the fit can be off by tens of cm⁻¹, and can hide a weak instability. A mode can be low because its atoms are heavy, so these shares needn't show which atom is held most loosely.", "At 300 K its phonons are strongly damped. Heat then also shifts their frequencies, which is left out, and can change the value by a third or more.", "A separate calculation of its harmonic spectrum, by frozen waves, found no imaginary mode at its own wavevectors.", "The remaining notes are on the crystal's structure and ground state.", "An estimate puts this formula's other structure higher. It rests on a stored DFT result in the DFT code's r²SCAN, shifted by a fit to the scale of the DFT code's r²SCAN+rVV10. Only the shift depends on a structure that a learned potential relaxed.", "The ground state's band edges weren't searched for again with spin–orbit coupling, so its gap with that may be too wide."]}, "run_times": {"this_property": ["Drawing of randomly displaced supercells: 1 s on 4 vCPUs (AMD EPYC).", "r²SCAN+rVV10 single point, 82 runs (spin-polarised): from 23 s (54 atoms, 4 k-points) to 1.9 min (90 atoms, 2×2×2 k-mesh) on 16 vCPUs, summing to 68 min.", "PBEsol+U single point (18 atoms, 18 k-points, spin-polarised): 47 s on 4 vCPUs (AMD EPYC).", "PBEsol+U relaxation, 2 runs (18 atoms, spin-polarised): 31 s (60 k-points, 2 steps) and 33 s (18 k-points, 7 steps) on 16 vCPUs (AMD EPYC).", "PBEsol+U single point with band energies, 3 runs (18 atoms, 60 k-points, spin-polarised): from 42 s (bands at 35 k-points) to 1.7 min (bands at 101 k-points) on 16 vCPUs (AMD EPYC), summing to 3.5 min.", "PBEsol+U DFPT permittivity and Born charges with their ground state (18 atoms, 36 k-points, further k-points of its own for the field's response, spin-polarised): 9.4 min on 16 vCPUs (AMD EPYC).", "phono3py and FourPhonon, phonon Boltzmann transport with three-phonon scattering and randomly sampled four-phonon processes, after a fit of force constants to given forces (18 atoms, 405 three-phonon q-points): 4.8 min on 16 vCPUs (Intel Xeon).", "Together these used 23 vCPU-hours."]}}